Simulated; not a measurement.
{"formula": "CsInCl3", "space_group": "I4/m", "property": "the gap in a hybrid that is tuned to an exact condition in this crystal", "method": {"name": "an optimally tuned hybrid, starting from the crystal as relaxed in r²SCAN+rVV10", "program": "Our DFT code; Quantum ESPRESSO 7.5 and the patched development version 8.0dev_s227 for the tuning; Wannier90 4.0.3", "run_in": "an optimally tuned hybrid with spin–orbit coupling", "in_general": "It is a PBE-based variant of Wing et al.'s hybrid (arXiv:2012.03278). Exact exchange has a share 1/ε∞ at long range. At short range it is tuned until removing an electron from a valence Wannier function costs its level's depth. Elements beyond Ni bring spin–orbit coupling. On 16 simple solids' measured cells, ours missed measured gaps by 0.13 eV on average, 0.4 at worst, allowing for omitted zero-point motion. Quantum ESPRESSO gives the energies, Wannier90 the function, pydefect the images' term and our DFT code the bands. Our own scripts find the share and the function's level and spread, and take spin–orbit coupling and off-mesh edges from a simpler hybrid.", "caveats": ["With r²SCAN's permittivity in place of a hybrid's, this version's gaps lay 0.1 eV under the published method's on average in 16 solids, and 0.3 eV under at most."]}, "notes": ["The crystal as relaxed in r²SCAN+rVV10 was calculated, with no atom moved, in a hybrid based on PBE whose share of exact exchange changes smoothly with the distance between electrons, from one value to another, and is half-way at 1.3 Å. That distance, set by a range parameter of 0.2 per bohr, is held fixed. Quantum ESPRESSO and Wannier90 tuned the share, and our DFT code gave the bands."], "caution": "Some of these results are doubtful; see the notes after them.", "structure": {"cell": {"a": 16.86, "c": 10.983}, "sites": [["Cs", "4d", 0, 0.5, 0.25], ["Cs", "16i", 0.1095, 0.2113, 0.2206], ["In", "2a", 0, 0, 0], ["In", "2b", 0, 0, 0.5], ["In", "8h", 0.0915, 0.6927, 0], ["In", "8h", 0.2451, 0.4165, 0], ["Cl", "4e", 0, 0, 0.2704], ["Cl", "8h", 0.048, 0.8358, 0], ["Cl", "8h", 0.0513, 0.3523, 0], ["Cl", "8h", 0.1368, 0.5521, 0], ["Cl", "8h", 0.2349, 0.7394, 0], ["Cl", "8h", 0.3631, 0.5619, 0], ["Cl", "16i", 0.0929, 0.698, 0.2328]], "relaxed_in": "r²SCAN+rVV10", "starting_structure": "a calculated one from the Open Quantum Materials Database"}, "values": {"band_gap_by_the_optimally_tuned_hybrid_in_eV": 3.67, "excess_of_the_least_direct_gap_over_the_band_gap_by_the_optimally_tuned_hybrid_in_eV": 0.12, "tuned_share_of_exact_exchange_at_short_range_in_%": 43.3, "spread_of_the_Wannier_function_that_it's_tuned_on_in_Å²": 5.05}, "notes_on_the_results": {"notes": ["At long range the share is 27.9%, the inverse of the electronic permittivity, which by perturbation theory in r²SCAN is 3.59, the mean of the principal values 3.58, 3.58 and 3.60.", "The share at short range was tuned on a Wannier function of the topmost isolated valence bands (9 per formula unit). Of the functions nearest to In, which make up 61% of the levels near the valence top, it had the highest mean level in a first trial. Its centre is at In, and its spread is 5.05 Å². The functions nearest to Cl make up 39%, and tuning on one of them could move the gap by a few tenths of an eV or more.", "In exact theory, taking an electron out of the highest filled level costs just that level's depth. A solid's bands are too spread out to show whether a hybrid obeys this, so it is asked of the function. In a cell of 50 atoms, with 0.49 eV added for the hole's periodic images, taking the electron out cost 0.17 eV more than the depth at a share of 31%, and 0.04 eV less than the depth at a share of 46%. A straight line through those gives the tuned share, 43.3%. An error of a tenth in the images' term would move that by 3.6 points.", "Band gap in the tuned hybrid, with spin–orbit coupling: 3.67 eV, indirect, from the zone-boundary point k = (0.5, 0.5, 0) to the zone-boundary point k = (0.5, 0, 0.5). The least direct gap is 3.79 eV, at the zone-boundary point k = (0.5, 0, 0.5). Without the coupling the band gap is 3.68 eV. Here k is in the reciprocal axes of the conventional cell."]}, "run_times": {"this_calculation": ["Our DFT code, r²SCAN DFPT permittivity and Born charges with their ground state (50 atoms, 3×3×3 k-mesh, further k-points of its own for the field's response): 51 s on 16 vCPUs (AMD EPYC).", "pydefect, image-charge correction: 2 s on 4 vCPUs (Intel Xeon).", "Our DFT code, PBE-based global hybrid single point with band energies (50 atoms, 3 k-points, bands at 4 k-points): 11 min on 32 vCPUs (Intel Xeon).", "Our DFT code, range-separated hybrid single point (50 atoms, 3 k-points): 4.8 min on 32 vCPUs (Intel Xeon).", "Our DFT code, r²SCAN+SOC single point with band energies (50 atoms, 4 k-points, with a search for the band edges over many further k-points): 64 s on 16 vCPUs (AMD EPYC).", "Our DFT code, PBE-based global hybrid+SOC single point with band energies (50 atoms, 3 k-points, bands at 2 k-points): 4.8 h on 32 vCPUs (Intel Xeon)."]}}